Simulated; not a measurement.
{"formula": "Ca13Mg2", "space_group": "P-1", "property": "electric field gradients and quadrupole couplings", "method": {"name": "r²SCAN", "program": "dft", "known_error": "In our tests on 74 crystals, 83 quadrupole couplings of various elements lay typically 10% from the measured ones, and within 25% four times in five, though small ones can be far off."}, "notes": ["The gradients are for atoms at rest. Vzz is the tensor's principal value of largest size. A coupling is the size of eQVzz/h, for the isotope's tabulated quadrupole moment Q (Stone, IAEA, INDC(NDS)-0833, 2021). A site's number counts its element's sites in the structure's order."], "caution": "Some of these results are doubtful; see the notes after them.", "values": {"sites": {"Ca1": {"Vzz_1e21_V_per_m2": -0.32, "asymmetry": 0.85, "isotope": "43Ca", "quadrupole_coupling_size_MHz": 0.318, "highest_NQR_line_MHz": 0.063}, "Ca2": {"Vzz_1e21_V_per_m2": 0.5, "asymmetry": 0.61, "isotope": "43Ca", "quadrupole_coupling_size_MHz": 0.497, "highest_NQR_line_MHz": 0.102}, "Ca3": {"Vzz_1e21_V_per_m2": -0.39, "asymmetry": 0.34, "isotope": "43Ca", "quadrupole_coupling_size_MHz": 0.387, "highest_NQR_line_MHz": 0.082}, "Ca4": {"Vzz_1e21_V_per_m2": -0.31, "asymmetry": 0.39, "isotope": "43Ca", "quadrupole_coupling_size_MHz": 0.307, "highest_NQR_line_MHz": 0.065}, "Ca5": {"Vzz_1e21_V_per_m2": 0.75, "asymmetry": 0.2, "isotope": "43Ca", "quadrupole_coupling_size_MHz": 0.737, "highest_NQR_line_MHz": 0.157}, "Ca6": {"Vzz_1e21_V_per_m2": 0.6, "asymmetry": 0.95, "isotope": "43Ca", "quadrupole_coupling_size_MHz": 0.595, "highest_NQR_line_MHz": 0.115}, "Ca7": {"Vzz_1e21_V_per_m2": 0.44, "asymmetry": 0.96, "isotope": "43Ca", "quadrupole_coupling_size_MHz": 0.432, "highest_NQR_line_MHz": 0.083}, "Mg": {"Vzz_1e21_V_per_m2": -0.17, "asymmetry": 0.15, "Vzz_axis": "at 84° to its shortest bond (to Ca)", "isotope": "25Mg", "quadrupole_coupling_size_MHz": 0.804, "highest_NQR_line_MHz": 0.24}}}, "structure": {"cell": {"a": 6.865, "b": 9.03, "c": 10.614, "alpha": 70.14, "beta": 77.06, "gamma": 81.83}, "sites": [["Ca", "1a", 0, 0, 0], ["Ca", "2i", 0.0406, 0.4151, 0.7077], ["Ca", "2i", 0.2105, 0.1805, 0.2299], ["Ca", "2i", 0.2593, 0.5988, 0.9378], ["Ca", "2i", 0.2872, 1.0056, 0.6456], ["Ca", "2i", 0.4342, 0.3921, 0.4045], ["Ca", "2i", 0.478, 0.7991, 0.1498], ["Mg", "2i", 0.1456, 0.7883, 0.4642]], "relaxed_in": "r²SCAN", "starting_structure": "a calculated one from the Alexandria database"}, "ground_state": {"method": "r²SCAN", "program": "dft", "energy_above_hull_meV_per_atom": 31, "magnetic_order": "none"}, "notes_on_the_results": {"notes": ["At Mg, a coarser mesh of k-points changes the gradient by 20%.", "At Ca1, Ca2, Ca3, Ca4, Ca5, Ca6 and Ca7, a coarser mesh of k-points may change the gradient by up to a quarter, or by 0.04 × 10²¹ V/m² where it is small.", "Where the asymmetry is near 1, Vzz's sign and axis say little."]}, "run_times": {"this_property": ["r²SCAN single point with electric field gradients, 2 runs (15 atoms): 24 s (168 k-points) and 55 s (350 k-points) on 16 vCPUs (AMD EPYC)."]}}